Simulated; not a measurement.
{"formula": "CsRbFe2Cl8", "space_group": "C2/m", "property": "electric field gradients and quadrupole couplings", "method": {"name": "r²SCAN+U+rVV10 (U = 2.5 eV on Fe)", "program": "dft", "known_error": "In our tests on 74 crystals, none a known magnet or with a U, 83 quadrupole couplings lay typically 10% from the measured ones, but small ones can be far off, and in four salts with nearly degenerate d orbitals Fe's Mössbauer splittings were mostly 1.6 to 3 times too large."}, "notes": ["The gradients are for atoms at rest. Vzz is the tensor's principal value of largest size. A coupling is the size of eQVzz/h, for the isotope's tabulated quadrupole moment Q (Stone, IAEA, INDC(NDS)-0833, 2021). A site's number counts its element's sites in the structure's order.", "The gradients are those of the magnetic state, whose order, uneven filling of the orbitals or slight distortion can give a site a gradient or an asymmetry that the structure's symmetry forbids. Where it makes a site's atoms differ, the largest is given. An NQR line leaves out the hyperfine field of that order, which would split it.", "The remaining notes are on the crystal's structure and ground state.", "In our tests on five chlorides and bromides, the gap in r²SCAN with a U was up to 1.5 eV too narrow.", "r²SCAN+U+rVV10 can choose the wrong magnetic order, or give one to a crystal that really has none."], "caution": "The crystal's structure or ground state is in some doubt; see the notes after the results.", "values": {"sites": {"Cs": {"Vzz_1e21_V_per_m2": -7.67, "asymmetry": 0.78, "isotope": "133Cs", "quadrupole_coupling_size_MHz": 0.636, "highest_NQR_line_MHz": 0.127}, "Rb": {"Vzz_1e21_V_per_m2": -4.31, "asymmetry": 0.55, "isotope": "87Rb", "quadrupole_coupling_size_MHz": 13.9, "highest_NQR_line_MHz": 7.3}, "Fe": {"Vzz_1e21_V_per_m2": -1.45, "asymmetry": 0.25}, "Cl1": {"Vzz_1e21_V_per_m2": 10.0, "asymmetry": 0.13, "Vzz_axis": "towards a neighbouring Fe", "isotope": "35Cl", "quadrupole_coupling_size_MHz": 19.8, "highest_NQR_line_MHz": 9.92}, "Cl2": {"Vzz_1e21_V_per_m2": 10.1, "asymmetry": 0.18, "Vzz_axis": "towards a neighbouring Fe", "isotope": "35Cl", "quadrupole_coupling_size_MHz": 19.9, "highest_NQR_line_MHz": 10.0}, "Cl3": {"Vzz_1e21_V_per_m2": 9.47, "asymmetry": 0.07, "Vzz_axis": "towards a neighbouring Fe", "isotope": "35Cl", "quadrupole_coupling_size_MHz": 18.7, "highest_NQR_line_MHz": 9.37}}}, "structure": {"cell": {"a": 9.98, "b": 7.14, "c": 10.941, "beta": 92.08}, "sites": [["Cs", "2a", 0, 0, 0], ["Rb", "2c", 0, 0, 0.5], ["Fe", "4i", 0.4526, 0, 0.7416], ["Cl", "4i", 0.3328, 0, 0.5679], ["Cl", "4i", 0.3425, 0, 0.9135], ["Cl", "8j", 0.0851, 0.2521, 0.7433]], "relaxed_in": "r²SCAN+U+rVV10 (U = 2.5 eV on Fe)", "starting_structure": "a calculated one from the Alexandria database"}, "ground_state": {"method": "r²SCAN+U+rVV10", "program": "dft", "energy_above_hull_meV_per_atom": 33, "magnetic_order": "antiferromagnetic"}, "notes_on_the_results": {"notes": ["By Löwdin's projections, Cl1's p orbital along the axis of Vzz holds 1.76 electrons, and the two across it 1.92 each on average; Cl2's p orbital along the axis of Vzz holds 1.74 electrons, and the two across it 1.89 each on average; Cl3's p orbital along the axis of Vzz holds 1.74 electrons, and the two across it 1.90 each on average. These counts move charge from anions to cations, so they compare only between sites with like neighbours, and to about 0.03 electron. In our tests an imbalance of under 0.2 electron followed the gradient poorly.", "The remaining notes are on the crystal's structure and ground state.", "The crystal's relaxation moved far from the starting structure."]}, "run_times": {"this_property": ["r²SCAN+U+rVV10 single point with electric field gradients (24 atoms, 64 k-points, spin-polarised): 95 s on 16 vCPUs (Intel Xeon).", "r²SCAN+U+rVV10 single point (24 atoms, 64 k-points, spin-polarised): 1.8 min on 16 vCPUs (Intel Xeon).", "Together these used 54 vCPU-minutes."]}}